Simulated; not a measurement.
{"material": "amorphous SiO₂/largely crystalline HfO₂ with an oxide layer of 75% Lu and 25% Ca", "family": "dipole layers between amorphous silica and largely crystalline hafnia", "design": {"dopant": "Ca", "codopant": "Lu", "share": 75}, "added_cations_1e14_per_cm2": {"Ca": 1.81, "Lu": 5.44}, "method": "Learned potentials made this structure. NEP89 quenched the two films, and PET-MAD relaxed them, and then, with every mass set to 25 u, melted the middle of the stack at 5000 K, held it at 3200 K for 4.5 ps, cooled it to 1400 K in 9 ps and then to 100 K, and relaxed it. r²SCAN at 500 eV (PAW, Γ point, dipole correction) then relaxed it for up to 12 steps, towards 0.12 eV/Å. Atoms tagged 0 stayed where the potentials put them, and those tagged 2 moved as one body. The undoped stacks' and crystalline oxides' values were calculated beforehand in the DFT code, with the same PAW files. A threshold shift is the vacuum step of a blank, which is the same stack with a layer of HfO₂, less this stack's.", "check_against_measurements": "This method missed its check: for six elements, differences between mean shifts were 0.32 V off, where 0.25 was allowed and predicting no change gives 0.44. That supports a large change's direction, and not its size. The other quantities are unchecked. No measured shift was compared for Ca. No measured shift was compared for Lu.", "limits": "There is no silicon channel, gate metal or fixed charge, and the layer was put at the interface by hand. The potentials have no explicit long-range electrostatics. PET-MAD's energies favour large dipoles more than r²SCAN's do, so it probably exaggerates differences between layers. The slab's free faces can set its gap. The melt's height is fixed by an assumed volume for each oxide, which the added thickness mostly repeats.", "note": "This is one small glass. Its step scatters from glass to glass by 0.6 to 1.2 V, depending on the layer, so only the mean of many is a prediction. A state's shares are as the DFT code divides it among the atoms, and another division would give other shares.", "zero_of_the_shifts": "The blank only adds HfO₂ to HfO₂, which should shift nothing, yet its vacuum step lies 0.26 ± 0.05 V from that of the stack with no layer, for an unknown cause. So the zero of these shifts is unsure by about that much, and those from the blank were mostly more negative than the measured ones.", "threshold_shift_of_all_cells_V": {"mean": -0.442, "standard_error": 0.078, "cells": 128, "mean_from_the_stack_with_no_layer": -0.178}, "r2SCAN": {"vacuum_step_hafnia_less_silica_eV": -2.979, "slab_gap_eV": 3.175, "highest_filled_state_shares": {"Si": 0.04, "O": 0.91, "Hf": 0.0, "Lu": 0.05, "Ca": 0.0}, "lowest_empty_state_shares": {"Si": 0.0, "O": 0.39, "Hf": 0.61, "Lu": 0.0, "Ca": 0.0}, "threshold_shift_V": 0.897, "largest_force_left_eV_per_angstrom": 0.093, "dopants": {"Ca": {"effective_coordination_number": 5.69, "oxygen_bond_angstrom": 2.377, "share_of_its_oxygens_on_Si": 0.54, "share_of_its_oxygens_on_Hf": 0.54}, "Lu": {"effective_coordination_number": 5.3, "oxygen_bond_angstrom": 2.219, "share_of_its_oxygens_on_Si": 0.68, "share_of_its_oxygens_on_Hf": 0.39}}, "Si_O_Si_bridges": 37, "oxygens_on_one_Si": 22, "O_O_bonds": 0}, "structure_from_the_learned_potentials": {"cell_angstrom": [10.5, 10.5, 29.0], "elements": "Si Si Si O O Si O Si O O O O O Si O Si O Si O O O Si O O Si O O O O O Si Si Si O Si Si O Si O O O O Si O Si O O O O O Si Si O O O Si Si O O O Si O O Si O O O O O O O O Hf O O O Hf O O O O O O O O O O O Hf Hf O O O O Hf O Hf Hf Hf Hf Hf O O O O Hf O Hf O Hf Hf O O O O Hf O O Hf O Hf Hf Hf O O Hf Hf O Hf Hf O O O O Hf O O O O O O O O O O Lu Lu Lu Lu O O O Lu O O O O O Ca O O Ca Lu", "tags": "1000001001111010101000100000111111001100000110100011111111101111011010001222122122122221111112211121212112121222112111222112211122122121112212211111111111111111111", "positions_angstrom": [[4.525, 7.49, 11.512], [4.351, 6.326, 8.86], [2.448, 8.462, 8.011], [2.838, 4.144, 6.171], [7.627, 9.33, 5.313], [5.653, 1.527, 7.76], [5.262, 0.59, 9.024], [7.677, 0.293, 6.007], [6.146, 0.677, 6.441], [7.252, 3.969, 13.899], [5.483, 2.992, 12.153], [3.917, 6.38, 10.427], [1.305, 8.284, 11.776], [7.079, 5.138, 6.113], [9.514, 8.463, 13.49], [1.261, 4.443, 6.42], [0.777, 6.469, 10.099], [0.442, 7.311, 6.361], [4.495, 8.912, 10.674], [1.574, 8.473, 6.627], [0.241, 3.421, 5.619], [9.214, 2.897, 5.936], [9.564, 5.695, 12.149], [8.537, 1.519, 5.277], [8.112, 7.9, 5.943], [5.745, 7.101, 8.701], [7.882, 7.853, 7.564], [10.353, 6.924, 7.812], [7.962, 6.667, 9.97], [7.46, 9.863, 17.594], [0.569, 8.106, 10.37], [9.02, 10.331, 10.942], [7.016, 3.104, 12.543], [9.657, 4.606, 9.674], [7.291, 6.694, 8.553], [4.309, 4.074, 6.849], [3.639, 7.209, 12.864], [8.413, 8.401, 14.654], [3.362, 9.729, 8.359], [4.557, 2.524, 7.162], [8.149, 4.062, 5.552], [8.451, 0.153, 7.425], [8.473, 1.536, 8.294], [9.549, 8.78, 10.487], [4.08, 10.235, 9.755], [7.405, 5.312, 7.705], [1.329, 8.754, 9.148], [3.285, 7.091, 7.925], [7.002, 2.208, 8.363], [9.685, 7.836, 5.509], [3.221, 9.506, 15.804], [9.422, 4.343, 11.277], [5.978, 7.15, 12.125], [2.489, 3.666, 12.664], [7.931, 3.73, 11.368], [0.123, 4.76, 15.201], [6.996, 0.187, 13.058], [8.858, 0.933, 9.764], [0.048, 3.267, 11.815], [4.376, 4.826, 8.284], [1.121, 2.855, 12.986], [1.666, 1.338, 13.258], [0.398, 3.42, 14.386], [0.131, 5.594, 8.848], [0.984, 4.418, 8.04], [3.346, 0.718, 10.778], [4.663, 8.781, 15.481], [9.368, 2.627, 7.534], [7.582, 9.846, 11.732], [7.318, 6.586, 5.379], [1.026, 5.926, 5.783], [5.529, 4.662, 5.924], [3.902, 1.509, 18.138], [3.83, 6.585, 21.901], [6.317, 1.338, 23.66], [3.83, 10.084, 21.903], [6.465, 3.017, 19.458], [6.359, 6.585, 21.703], [1.112, 6.581, 21.724], [5.606, 4.858, 19.962], [6.316, 4.836, 23.657], [3.517, 1.331, 23.721], [2.282, 0.988, 19.16], [8.757, 8.332, 23.723], [1.071, 4.831, 23.68], [6.317, 8.341, 23.653], [9.086, 3.078, 21.909], [0.284, 4.883, 19.825], [3.936, 8.164, 18.526], [0.948, 10.066, 19.622], [5.197, 8.32, 20.111], [2.803, 6.367, 18.493], [2.009, 8.977, 14.851], [6.359, 10.092, 21.699], [2.368, 6.582, 23.304], [0.914, 4.973, 16.633], [1.232, 6.802, 19.642], [9.636, 4.878, 17.936], [10.204, 1.329, 22.204], [9.006, 8.408, 18.113], [7.61, 10.083, 23.288], [5.295, 2.954, 17.782], [1.113, 10.083, 21.723], [5.038, 1.444, 19.947], [5.366, 6.806, 18.025], [2.368, 3.08, 23.303], [4.905, 10.071, 18.145], [10.201, 4.829, 22.206], [10.387, 2.977, 18.056], [7.609, 6.582, 23.29], [2.368, 10.082, 23.304], [9.086, 10.08, 21.907], [10.33, 8.286, 20.071], [2.83, 3.319, 18.388], [6.361, 3.081, 21.701], [1.187, 2.864, 19.491], [8.302, 6.348, 18.569], [2.562, 8.797, 17.156], [7.609, 3.079, 23.29], [3.517, 8.332, 23.72], [4.948, 4.834, 22.184], [7.159, 3.813, 15.832], [6.592, 6.694, 19.598], [1.114, 3.076, 21.721], [3.832, 3.083, 21.905], [1.581, 7.019, 16.141], [6.505, 10.144, 19.487], [7.125, 1.847, 16.052], [4.947, 8.336, 22.182], [4.949, 1.334, 22.184], [0.644, 6.155, 14.515], [1.072, 8.333, 23.681], [8.755, 4.829, 23.721], [5.607, 5.015, 15.832], [10.202, 8.332, 22.206], [7.668, 8.496, 19.716], [7.842, 3.784, 18.086], [10.242, 10.0, 18.055], [1.073, 1.334, 23.681], [8.759, 1.328, 23.722], [10.471, 1.302, 20.149], [9.087, 6.581, 21.911], [3.516, 4.833, 23.719], [10.043, 0.375, 11.993], [7.666, 1.631, 12.893], [6.06, 10.5, 15.939], [0.791, 9.758, 13.162], [8.121, 7.286, 11.936], [4.161, 4.972, 17.435], [7.592, 9.896, 14.457], [7.294, 7.297, 14.33], [2.393, 8.528, 19.815], [3.834, 1.804, 12.452], [0.215, 7.002, 17.863], [5.44, 0.346, 13.466], [3.312, 6.279, 15.823], [7.586, 1.332, 19.517], [3.629, 0.578, 16.177], [1.729, 5.979, 12.332], [9.057, 8.234, 16.11], [9.095, 4.719, 15.88], [8.858, 1.334, 17.657], [5.156, 6.827, 14.424]]}, "structure_after_r2SCAN": {"cell_angstrom": [10.5, 10.5, 29.0], "elements": "Si Si Si O O Si O Si O O O O O Si O Si O Si O O O Si O O Si O O O O O Si Si Si O Si Si O Si O O O O Si O Si O O O O O Si Si O O O Si Si O O O Si O O Si O O O O O O O O Hf O O O Hf O O O O O O O O O O O Hf Hf O O O O Hf O Hf Hf Hf Hf Hf O O O O Hf O Hf O Hf Hf O O O O Hf O O Hf O Hf Hf Hf O O Hf Hf O Hf Hf O O O O Hf O O O O O O O O O O Lu Lu Lu Lu O O O Lu O O O O O Ca O O Ca Lu", "tags": "1000001001111010101000100000111111001100000110100011111111101111011010001222122122122221111112211121212112121222112111222112211122122121112212211111111111111111111", "positions_angstrom": [[4.61, 7.578, 11.488], [4.351, 6.326, 8.86], [2.448, 8.462, 8.011], [2.838, 4.144, 6.171], [7.627, 9.33, 5.313], [5.653, 1.527, 7.76], [5.231, 0.646, 9.051], [7.677, 0.293, 6.007], [6.146, 0.677, 6.441], [7.248, 4.225, 13.783], [5.512, 3.132, 12.066], [3.956, 6.427, 10.456], [1.42, 8.357, 11.67], [7.079, 5.138, 6.113], [9.693, 8.715, 13.393], [1.261, 4.443, 6.42], [0.832, 6.508, 10.064], [0.442, 7.311, 6.361], [4.577, 8.961, 10.631], [1.574, 8.473, 6.627], [0.241, 3.421, 5.619], [9.214, 2.897, 5.936], [9.596, 5.804, 12.15], [8.537, 1.519, 5.277], [8.112, 7.9, 5.943], [5.745, 7.101, 8.701], [7.882, 7.853, 7.564], [10.353, 6.924, 7.812], [7.968, 6.716, 9.973], [7.72, 10.343, 17.434], [0.595, 8.141, 10.325], [9.093, 10.408, 10.913], [7.036, 3.297, 12.464], [9.67, 4.684, 9.659], [7.291, 6.694, 8.553], [4.309, 4.074, 6.849], [3.727, 7.401, 12.856], [8.612, 8.731, 14.566], [3.362, 9.729, 8.359], [4.557, 2.524, 7.162], [8.149, 4.062, 5.552], [8.451, 0.153, 7.425], [8.473, 1.536, 8.294], [9.586, 8.833, 10.502], [4.069, 10.256, 9.744], [7.405, 5.312, 7.705], [1.285, 8.807, 9.084], [3.285, 7.091, 7.925], [7.002, 2.208, 8.363], [9.685, 7.836, 5.509], [3.35, 10.013, 15.703], [9.442, 4.467, 11.256], [6.057, 7.279, 12.133], [2.568, 3.824, 12.489], [7.938, 3.895, 11.281], [0.26, 5.186, 15.002], [7.12, 0.406, 12.997], [8.89, 0.983, 9.746], [0.052, 3.385, 11.812], [4.376, 4.826, 8.284], [1.197, 3.076, 12.924], [1.732, 1.57, 13.257], [0.599, 3.785, 14.316], [0.162, 5.621, 8.825], [0.984, 4.418, 8.04], [3.301, 0.68, 10.816], [4.786, 9.233, 15.51], [9.368, 2.627, 7.534], [7.657, 9.996, 11.72], [7.318, 6.586, 5.379], [1.026, 5.926, 5.783], [5.529, 4.662, 5.924], [4.116, 2.07, 17.922], [4.077, 7.178, 21.7], [6.565, 1.932, 23.459], [4.077, 10.677, 21.702], [6.683, 3.575, 19.264], [6.607, 7.178, 21.502], [1.36, 7.174, 21.524], [5.827, 5.435, 19.76], [6.564, 5.429, 23.457], [3.765, 1.924, 23.52], [2.519, 1.577, 18.965], [9.004, 8.926, 23.523], [1.319, 5.424, 23.48], [6.564, 8.934, 23.452], [9.334, 3.671, 21.708], [0.497, 5.448, 19.644], [4.169, 8.711, 18.295], [1.212, 10.635, 19.404], [5.42, 8.899, 19.898], [3.202, 6.868, 18.618], [2.194, 9.408, 14.715], [6.606, 10.685, 21.498], [2.616, 7.175, 23.103], [1.012, 5.507, 16.442], [1.507, 7.37, 19.467], [9.834, 5.415, 17.742], [10.452, 1.923, 22.003], [9.266, 8.952, 17.985], [7.857, 10.676, 23.087], [5.516, 3.521, 17.599], [1.361, 10.676, 21.522], [5.26, 2.02, 19.758], [5.657, 7.4, 17.799], [2.616, 3.674, 23.103], [5.154, 10.659, 17.947], [10.449, 5.423, 22.005], [10.581, 3.523, 17.884], [7.857, 7.176, 23.09], [2.616, 10.675, 23.104], [9.334, 10.674, 21.706], [10.575, 8.873, 19.883], [3.036, 3.879, 18.179], [6.609, 3.674, 21.5], [1.398, 3.438, 19.292], [8.564, 6.907, 18.43], [2.66, 9.363, 17.058], [7.857, 3.672, 23.089], [3.764, 8.925, 23.519], [5.196, 5.428, 21.984], [7.271, 4.262, 15.706], [6.826, 7.272, 19.393], [1.361, 3.669, 21.521], [4.08, 3.676, 21.704], [1.646, 7.549, 15.879], [6.744, 10.698, 19.295], [7.271, 2.299, 15.956], [5.194, 8.929, 21.981], [5.197, 1.927, 21.983], [0.853, 6.524, 14.268], [1.32, 8.926, 23.48], [9.003, 5.422, 23.521], [5.728, 5.496, 15.685], [10.45, 8.925, 22.005], [7.911, 9.057, 19.579], [8.04, 4.346, 17.915], [10.474, 10.558, 17.863], [1.321, 1.927, 23.48], [9.007, 1.922, 23.522], [10.72, 1.87, 19.961], [9.334, 7.175, 21.711], [3.763, 5.427, 23.518], [10.13, 0.533, 11.901], [7.746, 1.861, 12.832], [6.26, 10.927, 15.827], [0.993, 9.961, 12.946], [8.203, 7.423, 11.904], [4.38, 5.515, 17.374], [7.798, 10.221, 14.407], [7.452, 7.654, 14.299], [2.642, 9.122, 19.626], [3.867, 1.946, 12.368], [0.524, 7.552, 17.698], [5.568, 0.534, 13.434], [3.416, 6.839, 15.86], [7.808, 1.889, 19.303], [3.76, 1.094, 16.002], [1.954, 6.096, 12.164], [9.346, 8.596, 15.993], [9.226, 5.148, 15.668], [9.086, 1.854, 17.434], [5.287, 7.256, 14.403]]}, "run_times": ["melt and quench of 2 cells with the learned potential PET-MAD, 64 runs (163 atoms): 2,431 to 6,362 s each on 4 vCPUs (AMD EPYC, Intel Xeon).", "r²SCAN relaxation, 128 runs (163 atoms): 152 to 1,458 s each on 16 vCPUs (AMD EPYC, Intel Xeon).", "HSE06 single point, 4 runs (163 atoms): 861 to 1,273 s each on 16 vCPUs (AMD EPYC, Intel Xeon)."]}